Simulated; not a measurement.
{"formula": "BaOsO4Br", "space_group": "C2/m", "property": "orbital make-up of the electronic states", "method": {"name": "r²SCAN+rVV10, with Löwdin's projections of the states", "program": "our DFT code", "known_error": "In our tests on 61 crystals, our DFT code and VASP agreed within 0.05 eV on a centre and 1 point on a share nine times in ten, but another choice of orbitals often changes a share by 10 to 60% of itself, and typically moves a centre by 0.1 eV, or by 0.3 for an early metal's d and 0.7 for a metal's p."}, "notes": ["Our DFT code projects the states on free atoms' orbitals, made orthogonal by Löwdin's method, and our own script averages over energy, so counts and shares are approximate.", "A shell's centre is the mean energy of the middle 80% of its filled states, over all its element's atoms, and its marks are the means around their 10% and 90% points. Its count includes its share of the bonds, so a formally empty shell has one too.", "What a shell has below the lowest energy that is counted, as in the 2s bands of N, O and F, is left out, so its count can be short.", "Energies are from the valence-band top, and states are counted down to −12 eV, or −17 for Ba 5p. A shell may have gaps between its marks, so its centre is a mean and needn't be a level. Weight in a distant band can pull a mark far out, and the centre too.", "The shares of the highest filled and the lowest empty state are means over any states that are degenerate with them. Those within 0.3 eV can differ, since a flatter band nearby can outweigh that state.", "The rest of the states lies in shells that aren't named, such as most elements' outer s, or in no orbital, as between the atoms. Most metals' empty p shells aren't projected on, so their neighbours' counts and shares take in part of that weight.", "The empty d shell of Ba is projected on for the shares, and not for the counts.", "The d shell of Ba is wide enough to take in part of the neighbours' states, so its weight in the filled states can be too high.", "These states are calculated without spin–orbit coupling, which would split Ba 5p, Br 4p and Os 5d.", "The remaining notes are on the crystal's structure and ground state.", "r²SCAN+rVV10 can choose the wrong magnetic order, or give one to a crystal that really has none."], "caution": "The crystal's structure or ground state is in some doubt; see the notes after the results.", "structure": {"cell": {"a": 10.418, "b": 7.968, "c": 7.651, "beta": 101.11}, "sites": [["Ba", "4i", 0.2306, 0, 0.1491], ["Os", "4i", 0.3496, 0, 0.733], ["O", "4i", 0.2777, 0, 0.5105], ["O", "4i", 0.4846, 0, 0.2794], ["O", "8j", 0.1625, 0.3261, 0.1298], ["Br", "4i", 0.0576, 0, 0.7513]], "relaxed_in": "r²SCAN+rVV10", "starting_structure": "a calculated one from the Alexandria database"}, "values": {"filled_shells": {"Ba 5p": {"electrons_per_atom": 5.9, "centre_eV": -12.16, "lower_mark_eV": -12.3, "upper_mark_eV": -11.0}, "Os 5d": {"electrons_per_atom": 4.8, "centre_eV": -7.13, "lower_mark_eV": -7.6, "upper_mark_eV": -3.4}, "O 2p": {"electrons_per_atom": 4.7, "centre_eV": -4.7, "lower_mark_eV": -7.4, "upper_mark_eV": -2.7}, "Br 4p": {"electrons_per_atom": 5.7, "centre_eV": -1.69, "lower_mark_eV": -2.7, "upper_mark_eV": -1.3}}, "shares_within_0.3_eV_of_the_valence_band_top_percent": {"O 2p": 54, "Os 5d": 41, "Br 4p": 2, "Ba 5d": 2, "the rest": 2}, "shares_within_0.3_eV_of_the_conduction_band_bottom_percent": {"O 2p": 50, "Os 5d": 43, "Ba 5d": 3, "Br 4p": 1, "the rest": 4}, "shares_of_the_highest_filled_state_percent": {"O 2p": 55, "Os 5d": 41, "Br 4p": 1, "Ba 5d": 1, "the rest": 2}, "shares_of_the_lowest_empty_state_percent": {"O 2p": 49, "Os 5d": 43, "Ba 5d": 4, "Br 4p": 1, "the rest": 4}}, "ground_state": {"method": "r²SCAN+rVV10", "program": "our DFT code", "energy_above_hull_meV_per_atom": 97, "magnetic_order": "antiferromagnetic"}, "notes_on_the_results": {"notes": ["The highest energy at which Ba 5p holds most of the states is −11.94 eV, and the next band begins 4.15 eV above that.", "The remaining notes are on the crystal's structure and ground state.", "The crystal's relaxation moved far from the starting structure.", "In r²SCAN+rVV10, a gap as narrow as this crystal's is often half the real one, or less."]}, "run_times": {"this_property": ["Our DFT code, r²SCAN+rVV10 single point with density of states, 2 runs (28 atoms, 60 k-points, 360-point k-mesh for the density of states, spin-polarised): 9.4 to 14 min each on 16 vCPUs (Intel Xeon).", "Of these, the runs added for the analysis of the shells (methods run: r²SCAN+rVV10) used 2.5 vCPU-hours.", "Of these, the runs added for the analysis of the band edges (methods run: r²SCAN+rVV10) used 3.6 vCPU-hours.", "A calculation may also rest on runs that weren't added for it."]}}